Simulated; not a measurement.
{"formula": "HgRh2S4", "space_group": "Fd-3m", "property": "effective masses", "method": {"name": "r²SCAN without spin–orbit coupling or phonons, as the bare bands' conductivity masses, averaged over each edge's carriers at 300 K", "program": "The DFT code and BoltzTraP2 26.3.1", "known_error": "We have no test on the edges of a gap that may lie between d levels, whose masses depend strongly on the functional."}, "notes": ["The distance to the next band is the least at one k-point, among the states within 0.1 eV of the edge.", "Coordinates of k are in the reciprocal axes of the conventional cell."], "caution": "Some of these results are doubtful; see the notes after them.", "values": {"electron_mass_mₑ": 0.36, "electron_density_of_states_mass_mₑ": 1.1, "effective_density_of_conduction_states_at_300_K_per_cm3": 3.1e+19, "conduction_bottom_at": "near k = (0.84, 0, 0)", "distance_to_the_next_conduction_band_eV": 0.07, "hole_mass_mₑ": 1.8, "hole_density_of_states_mass_mₑ": 8.5, "effective_density_of_valence_states_at_300_K_per_cm3": 6.2e+20, "valence_top_at": "near k = (0.61, 0.61, 0)", "distance_to_the_next_valence_band_eV": 0.0}, "structure": {"origin_choice": 2, "cell": {"a": 10.212}, "sites": [["Hg", "8a", 0.125, 0.125, 0.125], ["Rh", "16d", 0.5, 0.5, 0.5], ["S", "32e", 0.2683, 0.2683, 0.2683]], "relaxed_in": "r²SCAN", "starting_structure": "a calculated one, made by putting other elements into a structure from the Materials Project or the Crystallography Open Database and relaxing it with the learned potential PET-OMat"}, "ground_state": {"method": "r²SCAN", "program": "dft", "energy_above_hull_meV_per_atom": 0, "magnetic_order": "none"}, "notes_on_the_results": {"notes": ["The gap of these bands, 0.86 eV, is well under HSE06's with spin–orbit coupling, 1.70, but HSE06 can overstate the gaps of such compounds, so either may be the nearer.", "The remaining notes are on the crystal's structure and ground state.", "Without spin–orbit coupling, a narrow gap in r²SCAN of a compound of Sb, Te, Hg or Tl can be too wide as well as too narrow."]}, "run_times": {"this_property": ["r²SCAN single point with band energies (14 atoms, 5×5×5 k-mesh, bands at 16 k-points): 13 s on 4 vCPUs (Intel Xeon).", "r²SCAN single point with band energies, 5 runs (14 atoms, 5×5×5 k-mesh): from 11 s (bands at 88 k-points) to 24 s (bands at 320 k-points) on 16 vCPUs (Intel Xeon), summing to 78 s.", "BoltzTraP2, band interpolation and Boltzmann transport (14 atoms, 7 bands, 431 irreducible k-points): 11 s on 4 vCPUs (AMD EPYC).", "Together these used 22 vCPU-minutes."]}}